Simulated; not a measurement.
{"fragment": "cyclo[CCCHCHCH]", "formula": "C5H3", "face": "Al₃Ta(110)", "about": "Part of a network of reactions for the thermal atomic layer deposition of Al3Ta on itself. The slab was cut from the crystal at rev-vdW-DF2's lattice (a = 3.846, c = 8.550 Å), and is 8.1 Å thick, with its lowest 57% of atoms held and Al outermost. In rev-vdW-DF2 it had the lowest surface energy of 23 endings of 9 low-index faces that aren't polar, each in its smallest cell, at chemical potentials midway between those of the film's equilibria with its two neighbouring solids. In rev-vdW-DF2's tests of this slab with Cl, CO and an adatom, a finer k-mesh than the energies' moved an energy of adsorption by up to 0.01 eV (0.7%), a wider cell (where the site was the same) by 0.01 eV (0.6%), and more held layers by 0.04 eV (2.3%), where the percentages are of those energies' mean size.", "method": "Plane-wave PAW DFT. rev-vdW-DF2 made the structures and vibrations, from starts that learned potentials proposed, and r²SCAN+rVV10, optB88-vdW and RPBE are single points on those structures. optB88-vdW is close kin to rev-vdW-DF2, so their agreement shows little, and RPBE has no dispersion, so it binds large fragments too weakly. A star marks what is adsorbed. Each fragment is alone in its cell on a clean face, where a film that grows is crowded and rough. Energies are electronic, with no zero-point energy unless they say so. The slab is Al66Ta18, with its lowest 48 atoms held, in a cell of 1.40 nm² by 25 Å, with a dipole correction. Its k-mesh is 2×2 shifted for structures and 3×3 for energies, which are extrapolated from a Gaussian smearing of 0.2 eV. Each energy had a search for lower electronic states. rev-vdW-DF2's also tested for a magnet, and the other methods have spin only where it found one. Free molecules and solids were relaxed in rev-vdW-DF2 too, in cells and meshes of their own, and each method has one cutoff for them and the slab. Atoms count as bonded within 1.22 times the sum of their covalent radii plus 0.1 Å, and hollows of different stacking aren't told apart. Wavenumbers are with the slab held still, so by the reduced mass the stretch of a bond to one of its atoms is too low, by up to about half where that atom is much the lighter.", "search": "The learned potential PET-MAD relaxed 112 starts, which were made by docking it at random sites. It then tried 96 changes to the lowest. Another learned potential relaxed 144 more starts. DFT relaxed 5 of the proposed structures.", "known_errors": ["Against 9 binding energies of H, O and small molecules on Ru, Rh and Ir, derived from measurements, the mean absolute error was 0.33 eV (29% of the mean size) in rev-vdW-DF2, 0.49 (43%) in r²SCAN+rVV10, 0.33 (29%) in optB88-vdW and 0.29 (25%) in RPBE. In rev-vdW-DF2, all of them were too strong. RPBE's error is mostly that of NH₃ and two alkanes, which it binds too weakly or not at all. In rev-vdW-DF2, 7 differences between them of over 0.2 eV (0.61 on average) were 25% off, and 100% had the right sign. So rev-vdW-DF2 missed our pass mark (0.2 eV and 25%, with differences under 50% off and 85% right in sign). Trends between faces are barely tested. No measured case had a halogen, a precursor or a large ligand, or was on Mo or a compound.", "A random 75 early fragments were searched again, about three times as hard and from another seed. In rev-vdW-DF2 that found a state over 0.1 eV lower (3% of a mean formation energy) in 6 of them, by at most 0.8 eV. The larger ones among them had had about 50 to 65 starts on PET-MAD, where later ones have 112."], "first_starts_that_became_something_else_on_PET-MAD": {"cyclo[CCCHCCH]* + H*": 1, "[C]1[C]2[CH][CH][CH]12*": 1, "CHCHCHCC*": 1}, "formation_energy_eV": {"reaction": "5 CH4(g) → cyclo[CCCHCHCH]* + 8.5 H2(g)", "rev-vdW-DF2": 6.23, "r²SCAN+rVV10": 7.05, "optB88-vdW": 6.2, "RPBE": 7.65, "range": "1.45 eV, 21% of their mean size (0.85 eV without RPBE)", "signs": "agree"}, "in_rev-vdW-DF2": {"bonded": "C to 2 Al and 1 Ta (×2); C to 1 Al (×2)", "bonds_to_the_slab_Å": {"C1–Al(s)": [2.03, 2.41], "C1–Ta(s)": [2.54], "C2–Al(s)": [2.03, 2.41], "C2–Ta(s)": [2.53], "C3–Al(s)": [2.25], "C7–Al(s)": [2.25]}, "own_bonds_Å": {"C1–C2": 1.47, "C2–C3": 1.48, "C3–H4": 1.09, "C3–C5": 1.41, "C5–H6": 1.09, "C1–C7": 1.48, "C5–C7": 1.41, "C7–H8": 1.09}, "bader_charge_e": -2.44, "bader_charges_e": {"C1": -0.91, "C2": -0.91, "C3": -0.35, "H4": 0.04, "C5": -0.03, "H6": 0.04, "C7": -0.35, "H8": 0.04}, "work_function_eV": {"clean": 4.01, "with_it": 3.87}, "d_band_centre_of_the_bonded_atoms_when_clean_eV": 0.47, "largest_move_of_a_slab_atom_Å": 0.15, "wavenumbers_cm-1": "154 159 229 249 266 269 554 582 650 685 812 818 848 969 1004 1047 1061 1080 1251 1360 1369 3045 3047 3108", "poses_and_their_eV_above_it_on_the_structures_mesh": [["C to 2 Al and 1 Ta (×2); C to 1 Al (×2)", 0.0], ["C to 1 Al and 1 Ta (×2); C to 1 Al (×2)", 0.21], ["C to 1 Al and 1 Ta; C to 2 Al", 0.33], ["C to 2 Al; C to 1 Al and 1 Ta", 0.33], ["C to 2 Al; C to 1 Al and 1 Ta; C to 1 Al (×3)", 0.39]], "structure_Å": "C1 0.00 0.00 1.09; C2 0.00 -1.47 1.09; C3 1.10 -1.88 2.00; H4 1.14 -2.86 2.50; C5 1.72 -0.73 2.53; H6 2.50 -0.73 3.29; C7 1.09 0.41 2.00; H8 1.14 1.39 2.49; Ta(s) 0.29 -0.74 -1.31; Al(s) -1.17 1.32 0.09; Al(s) 1.73 1.32 0.04; Al(s) 1.72 -2.79 0.05; Al(s) -1.17 -2.79 0.09"}, "run_times": ["a search for a fragment's poses with the learned potential PET-MAD (92 atoms): 539 s on 16 vCPUs (AMD EPYC).", "relaxations with a learned potential, and not DFT (92 atoms): 30 s on one shared H100.", "rev-vdW-DF2 relaxation of a slab, 6 runs (84 to 92 atoms): 35 to 322 s each on 16 vCPUs (AMD EPYC, Intel Xeon).", "rev-vdW-DF2 single point on a slab, with a search for lower electronic states, 3 runs (84 to 92 atoms): 18 to 240 s each on 16 vCPUs (AMD EPYC).", "r²SCAN+rVV10 single point on a slab, with a search for lower electronic states, 2 runs (84 to 92 atoms): 126 to 398 s each on 16 vCPUs (AMD EPYC, Intel Xeon).", "optB88-vdW single point on a slab, with a search for lower electronic states, 2 runs (84 to 92 atoms): 29 to 57 s each on 16 vCPUs (AMD EPYC).", "RPBE single point on a slab, with a search for lower electronic states, 2 runs (84 to 92 atoms): 28 to 37 s each on 16 vCPUs (AMD EPYC).", "rev-vdW-DF2 force constants of an adsorbate by finite differences in the DFT code, 2 runs (92 atoms): 326 to 456 s each on 16 vCPUs (AMD EPYC)."]}